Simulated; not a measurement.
{"formula": "Ba3Sn2", "space_group": "P4_32_12", "property": "point defect", "of": {"defect": "In on Sn's site"}, "method": {"name": "HSE06 supercell at one k-point, with the atoms held where r²SCAN left them after a search in PBEsol, and corrected for its size", "program": "VASP 6.6.1, with our DFT code for the band gap and the permittivities, and pydefect 0.10.1 for the correction"}, "notes": ["Charges from +1 to −1 were calculated, in a supercell of 80 atoms whose images lie 13.4 Å apart. There, at one mean-value k-point, away from Γ, VASP relaxed nine defect structures with PBEsol, and then, with r²SCAN, the best at each charge that the defect held. A relaxation stops, often at its first step in the second functional, once it is predicted to gain under 4 meV more in the first or 8 meV in the second, and that gain is counted. One that runs out of steps may have up to 50 meV left. The size correction (after Kumagai and Oba) uses a static permittivity of 27 to 28 by axis.", "Each charge's spin was chosen at a k-point that splits degenerate levels, and in PBEsol unless another came close there, so a higher one may be the true one. Only the nearest neighbours are listed, so longer bonds may be left out."], "caution": "Some of these results are doubtful; see the notes after them.", "structure": {"cell": {"a": 6.68, "c": 18.021}, "sites": [["Ba", "4a", 0.1765, 0.1765, 0], ["Ba", "8b", 0.0834, 0.3411, 0.386], ["Sn", "8b", 0.0851, 0.1723, 0.7974]], "relaxed_in": "r²SCAN", "starting_structure": "a calculated one from the Materials Project"}, "values": {"host_band_gap_eV": 0.75, "stable_charges": [1, 0, -1], "transition_levels": [{"charges": "+1/0", "above_valence_band_eV": 0.19, "below_conduction_band_eV": 0.57}, {"charges": "0/-1", "above_valence_band_eV": 0.35, "below_conduction_band_eV": 0.4}]}, "ground_state": {"method": "r²SCAN", "program": "our DFT code", "energy_above_hull_meV_per_atom": 0, "magnetic_order": "none"}, "notes_on_the_results": {"notes": ["VASP then ran HSE06 on three of the defect's structures and on the perfect cell, with the atoms held. Those are the states that were stable in r²SCAN or might become so, and the hybrid hasn't tested any other charge. The valence-band top is the perfect cell's highest level, moved by r²SCAN's step from its k-point to the true top, and the gap of 0.8 eV is HSE06's by our DFT code. These values leave out spin–orbit coupling, which narrows the ground state's gap by 0.03 eV.", "As the Fermi level rises through the gap, the defect's charge goes from +1 to 0, then −1. (+1/0) lies 0.19 eV above the valence-band top and 0.57 eV below the conduction-band bottom. (0/−1) lies 0.35 eV above the valence-band top and 0.40 eV below the conduction-band bottom.", "Counting from the valence-band top, the study from r²SCAN's energies, in the same gap, has (+1/0) at 0.24 eV; (0/−1) at 0.41 eV.", "At a charge of −1, it has 1 Sn at 2.99 Å and 2 Ba at 3.52 to 3.56 Å, where Sn had 1 Sn at 2.97 Å and 2 Ba at 3.55 Å. At a charge of 0, with one unpaired electron and 34% of the atoms' spin on one In, it has 1 Sn at 2.96 Å and 2 Ba at 3.55 to 3.59 Å, where Sn had 1 Sn at 2.97 Å and 2 Ba at 3.55 Å. At a charge of +1, with two unpaired electrons and 34% of the atoms' spin on one In, it has 1 Sn at 2.91 Å and 2 Ba at 3.59 to 3.62 Å, where Sn had 1 Sn at 2.97 Å and 2 Ba at 3.55 Å.", "The charge 0 is stable by only 0.08 eV, which is within this method's error, so it may not be stable at all.", "The remaining notes are on the crystal's structure and ground state.", "At its size, the gap in r²SCAN is typically 20 to 40% too narrow, by our tests, and can be under half the real one."], "on_the_method": {"known_error": "Only two deep acceptors' levels were checked, which were 0.06 and 0.13 eV deeper than measured."}}, "run_times": {"this_property": ["Our DFT code, r²SCAN single point (20 atoms, 16 k-points): 16 s on 4 vCPUs (Intel Xeon 6975P-C).", "Our DFT code, r²SCAN single point (20 atoms, 50 k-points): 36 s on 4 vCPUs (Intel Xeon 6975P-C).", "Our DFT code, HSE06 single point with band energies (20 atoms, 16 k-points, bands at 4 k-points): 4.9 min on 32 vCPUs (AMD EPYC).", "Our DFT code, r²SCAN single point with band energies (20 atoms, 36 k-points, bands at 4 k-points): 48 s on 4 vCPUs (Intel Xeon 6975P-C).", "Our DFT code, r²SCAN DFPT Γ-point phonons, permittivity and Born charges with their ground state (20 atoms, 50 k-points, further k-points of its own for the field's response): 5.9 min on 16 vCPUs (AMD EPYC).", "pydefect, finite-size charge corrections, 11 runs: 2 to 3 s each on 4 vCPUs, summing to 24 s.", "Its runs, timed or not, include those on the perfect crystal, and the semilocal search for the defect's structures."]}}